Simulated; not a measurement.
{"formula": "BaLaAlO4", "space_group": "P2_12_12_1", "property": "band gap under pressure", "method": {"name": "r²SCAN, from cells of slightly less and more volume with the shape and atoms relaxed, at 0 K", "program": "dft", "known_error": "In our tests of r²SCAN on nine mostly stiff crystals without moments, the gap's dE/d ln V was on average 1.0 eV from the measured one and its dE/dP 7 meV per GPa, though a soft crystal's error per GPa can be many times that."}, "notes": ["The remaining notes are on the crystal's structure and ground state.", "The gap in r²SCAN is typically 20 to 30% too narrow, by our tests."], "structure": {"cell": {"a": 5.831, "b": 7.279, "c": 9.86}, "sites": [["Ba", "4a", 0.0126, 0.0859, 0.419], ["La", "4a", 0.0157, 0.2472, 0.8028], ["Al", "4a", 0.0174, 0.5271, 0.4161], ["O", "4a", 0.0053, 0.4154, 0.5753], ["O", "4a", 0.1177, 0.7496, 0.4492], ["O", "4a", 0.2414, 0.4359, 0.3159], ["O", "4a", 0.2409, 0.9874, 0.1726]], "relaxed_in": "r²SCAN", "starting_structure": "a calculated one from the Materials Project"}, "values": {"gap_slope_with_pressure_meV_per_GPa": 29.5, "gap_slope_with_log_volume_eV": -3.33, "least_direct_gap_slope_with_log_volume_eV": -3.66, "hydrostatic_bulk_modulus_GPa": 113}, "ground_state": {"method": "r²SCAN", "program": "dft", "energy_above_hull_meV_per_atom": 0, "band_gap_eV": 5.04, "magnetic_order": "none"}, "notes_on_the_results": {"notes": ["With 2% less and more volume (steps of 0.02 in ln V), and the shape and atoms relaxed, the pressure changes by +2.37 and −2.14 GPa, which is a bulk modulus of 113 GPa. Each 1% of volume changes a by 0.34%, b by 0.36% and c by 0.30%.", "The r²SCAN gap changes by +67 meV when squeezed and by −66 meV when stretched, so dE/d ln V is −3.33 eV and dE/dP is 29.5 meV per GPa.", "The least direct gap changes by +75 meV when squeezed and by −72 meV when stretched, so its dE/d ln V is −3.66 eV and its dE/dP is 32.4 meV per GPa."]}, "run_times": {"this_property": ["r²SCAN relaxation in a fixed cell, 6 runs (28 atoms, 90 k-points): from 23 s (2 steps) to 47 s (4 steps) on 16 vCPUs (AMD EPYC), summing to 3.5 min.", "r²SCAN single point with band energies, 3 runs (28 atoms, 24 k-points): from 15 s (bands at 31 k-points) to 32 s (bands at 55 k-points) on 16 vCPUs (AMD EPYC), summing to 64 s.", "Together these used 74 vCPU-minutes."]}}